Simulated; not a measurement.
{"formula": "SrNbO3", "space_group": "Pm-3m", "property": "vacancy", "of": {"defect": "Sr vacancy", "charge": 0}, "method": {"name": "r²SCAN supercell, relaxed in a fixed cell", "program": "dft", "known_error": "In 25 pure metals the vacancy's energy was 0.3 eV from the measured one on average and up to 1.1 eV off; no alloy or metallic compound was checked, and of magnetic compounds only two oxides, whose O vacancies were 0.3 and 0.9 eV too high."}, "notes": ["It is in a supercell of 60 atoms that repeats every 9.9 Å.", "In the compound the chemical potential of Sr is at most its element's, and wherever it is lower, the vacancy costs less by as much.", "The remaining notes are on the crystal's structure and ground state.", "A measured crystal that otherwise matches it is reported with a distortion to a lower symmetry, which the calculated one lacks."], "caution": "Some of these results are doubtful; see the notes after them.", "structure": {"cell": {"a": 4.038}, "sites": [["Sr", "1a", 0, 0, 0], ["Nb", "1b", 0.5, 0.5, 0.5], ["O", "3c", 0, 0.5, 0.5]], "relaxed_in": "r²SCAN", "starting_structure": "a calculated one from the Materials Project"}, "values": {"formation_energy_with_its_atom_put_in_its_element_eV": 1.97, "the_same_with_no_atom_moved_eV": 2.74, "element_as": "fcc Sr (space group Fm-3m, ferromagnetic in r²SCAN, unlike the real metal; the moments lower it by about 8 meV per atom)", "change_of_net_moment_muB": 0.0}, "ground_state": {"method": "r²SCAN", "program": "dft", "energy_above_hull_meV_per_atom": 4, "magnetic_order": "none"}, "notes_on_the_results": {"notes": ["Relaxing moves the nearest atoms: 12 O by 0.08 Å outwards on average.", "A learned potential (PET-OMat) finds the crystal itself ready to distort, which may be its own error, so DFT started from the undistorted crystal. Other minima weren't looked for, and one may be lower."]}, "run_times": {"this_property": ["The learned potential PET-OMat, relaxations of a supercell with a vacancy (59 atoms, 1 defect position): 32 s on 16 vCPUs (AMD EPYC).", "r²SCAN relaxation in a fixed cell, 2 runs (3×3×3 k-mesh): 24 s (59 atoms, 6 steps) and 26 s (60 atoms, 4 steps) on 16 vCPUs (AMD EPYC).", "r²SCAN single point, 4 runs (59 atoms): from 17 s (3×3×3 k-mesh) to 2.6 min (192 k-points) on 16 vCPUs (AMD EPYC), summing to 4.1 min.", "r²SCAN single point, 2 runs (5 atoms): 5 s (324 k-points) and 15 s (2,304 k-points) on 4 vCPUs (AMD EPYC).", "Together these used 89 vCPU-minutes.", "Its runs, timed or not, include those on the perfect crystal, but not any shared ones behind its element's energy."]}}